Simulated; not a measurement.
{"formula": "InNbO4", "space_group": "P2/c", "property": "the elastic constants, and the bulk, shear and Young's moduli, in a hybrid", "method": {"name": "small strains in a hybrid, starting from the crystal as relaxed in B3LYP", "program": "dft", "run_in": "B3LYP", "as_run": ["The DFT code strained the relaxed crystal in B3LYP. Its stresses are corrected for a coarse k-mesh by runs of r²SCAN."], "in_general": "The crystal is strained slightly along each independent direction, in the hybrid that relaxed it and its own magnetic order. Each cell's atoms are relaxed on a coarse k-mesh, and r²SCAN's change of stress on a fine one corrects for that, except in a magnetic or correlated insulator, or where a strain nearly closes r²SCAN's gap. The moduli are Hill's means at 0 K. The DFT code relaxes the crystal and each strained cell's atoms, and gives the stresses. Our own scripts combine them and fit the constants."}, "notes": ["The DFT code strained the relaxed crystal in B3LYP. Its stresses are corrected for a coarse k-mesh by runs of r²SCAN."], "structure": {"cell": {"a": 4.874, "b": 5.859, "c": 5.195, "beta": 91.06}, "sites": [["In", "2e", 0, 0.1796, 0.25], ["Nb", "2f", 0.5, 0.6759, 0.25], ["O", "4g", 0.2406, 0.1231, 0.6001], ["O", "4g", 0.2874, 0.3948, 0.0625]], "relaxed_in": "B3LYP", "starting_structure": "a measured one from the Crystallography Open Database"}, "values": {"bulk_modulus_in_GPa": 176, "shear_modulus_in_GPa": 67, "Young's_modulus_in_GPa": 177}, "notes_on_the_results": {"notes": ["Elastic constants in GPa (atoms relaxed under strains of about 1%, x along a and y in the plane of a and b): C₁₁ = 260, C₁₂ = 139, C₁₃ = 146, C₂₂ = 242, C₂₃ = 113, C₃₃ = 294, C₄₄ = 72.2, C₅₅ = 93.1, C₆₆ = 48.8, C₁₅ = 2.7, C₂₅ = −5.2, C₃₅ = 15.9, C₄₆ = −12.7.", "A polycrystal, by Hill's mean: bulk modulus 176 GPa, shear modulus 66.6 GPa, Young's modulus 177 GPa, Poisson's ratio 0.33.", "Held at B3LYP's lattice and not its own, and with its atoms relaxed, r²SCAN gives a bulk modulus of 168 GPa and a shear modulus of 64.3 GPa."]}, "run_times": {"this_calculation": ["r²SCAN relaxation in a fixed cell for the elastic constants, 9 runs (12 atoms, 120 k-points): from 6 s to 13 s (both of those: 6 steps) on 16 vCPUs (AMD EPYC), summing to 86 s.", "B3LYP relaxation in a fixed cell for the elastic constants, 8 runs (12 atoms, 24 k-points): from 7 s (2 steps) to 11 s (4 steps) on 16 vCPUs, summing to 76 s.", "r²SCAN single point for the elastic constants, 16 runs (12 atoms): from 3 s (24 k-points) to 9 s (120 k-points) on 4 vCPUs (AMD EPYC), summing to 91 s.", "Together these used 49 vCPU-minutes."]}}